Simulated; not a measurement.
{"series": "A free film of polar orthorhombic (Pca2₁) Hf0.5Zr0.5O2 with (001) faces, 6 layers of cations thick, at +3% biaxial strain", "what_changes": "what cancels the polarisation's bound charge", "about": "These values are gathered from the members' own records, and the series may have further members that aren't given here. A pair of members is compared in the methods that have both. The methods disagree on it if two put it in opposite orders, each by more than any stated margin, and it's otherwise too close to tell if one is within that margin. Signs are counted likewise. A percentage is null where the mean size is within the margin. Agreement between methods doesn't show that they're right.", "quantities": [{"quantity": "the film's gap, in eV", "methods_and_checks": [{"for": ["nothing"], "about": "Single points, in VASP unless another code is named, on r²SCAN+rVV10 structures that the learned potential PET-MAD searched, at 0 K with static nuclei. One-shot HSE06 is HSE06's energy and levels on r²SCAN+rVV10's orbitals, without self-consistency. The crystals' ionisation energies in HSE06, one-shot or self-consistent, against 9 from photoemission on oxides and GaN: 7% off on average (our mark is 10%), and 3 are too large in size; the changes between them are 71% off (mark 50%), and 24 of 27 go the right way. This missed our marks. A search with twice the effort, from another seed, found a lower form, by over 0.02 J/m², in 0 of 40 bare films that keep their phase. The largest gain was 0.00 J/m², or 0% of their mean surface energy. The records give the forms so found, but a film with no such start may have missed as much. One-shot gaps are wider than self-consistent ones by 10% in TiO2, 32% in CeO2, and within 5% of them in our other compounds that had both."}, {"for": ["1 × (OH⁻ added on the polarisation's positive face and H⁺ added on its negative one)"], "about": "Single points, in VASP unless another code is named, on r²SCAN+rVV10 structures that the learned potential PET-MAD searched, at 0 K with static nuclei. One-shot HSE06 is HSE06's energy and levels on r²SCAN+rVV10's orbitals, without self-consistency. The crystals' ionisation energies in HSE06, one-shot or self-consistent, against 9 from photoemission on oxides and GaN: 7% off on average (our mark is 10%), and 3 are too large in size; the changes between them are 71% off (mark 50%), and 24 of 27 go the right way. This missed our marks. A search with twice the effort, from another seed, found a lower form, by over 0.02 J/m², in 3 of 34 films with an ending or moved ions that keep their phase. The largest gain was 0.09 J/m², or 8% of their mean surface energy. The records give the forms so found, but a film with no such start may have missed as much. With hydrogen on the faces, the levels depend on which of several nearly tied arrangements is lowest. In 33 of our first 94 watered films with several forms, those within 0.1 eV of each other differed by over 0.5 eV in the vacuum's step, and by up to 1.9 eV, or 30% of an ionisation energy. One-shot gaps are wider than self-consistent ones by 10% in TiO2, 32% in CeO2, and within 5% of them in our other compounds that had both."}], "members": [{"member": "nothing", "note": "It has left its phase, as it was cut, and its middle fits the monoclinic (P2₁/c) crystal.", "r²SCAN+rVV10": 3.95, "one-shot HSE06": 5.13, "HSE06": 5.0}, {"member": "1 × (OH⁻ added on the polarisation's positive face and H⁺ added on its negative one)", "note": "Its faces have over 11 μC/cm² of uncancelled charge.", "r²SCAN+rVV10": 3.97, "one-shot HSE06": 5.12, "HSE06": 4.96}], "agreement": {"margin": 0.05, "all methods": {"on_each_member's_sign": {"agree": 2, "disagree": 0}, "on_each_pair's_order": {"agree": 0, "disagree": 0, "too_close_to_tell": 1}}, "one-shot HSE06 against r²SCAN+rVV10": {"on_each_member's_sign": {"agree": 2, "disagree": 0}, "on_each_pair's_order": {"agree": 0, "disagree": 0, "too_close_to_tell": 1}, "mean_difference": 1.16, "mean_absolute_difference_as_percent_of_the_mean_size": 29.4, "mean_absolute_difference_in_changes_between_members_as_percent_of_their_mean_size": null}, "HSE06 against r²SCAN+rVV10": {"on_each_member's_sign": {"agree": 2, "disagree": 0}, "on_each_pair's_order": {"agree": 0, "disagree": 0, "too_close_to_tell": 1}, "mean_difference": 1.02, "mean_absolute_difference_as_percent_of_the_mean_size": 25.8, "mean_absolute_difference_in_changes_between_members_as_percent_of_their_mean_size": null}}}, {"quantity": "the vacuum's level beside the polarisation's negative face, over that beside its positive one, in eV", "methods_and_checks": [{"for": ["nothing"], "about": "Single points, in VASP unless another code is named, on r²SCAN+rVV10 structures that the learned potential PET-MAD searched, at 0 K with static nuclei. One-shot HSE06 is HSE06's energy and levels on r²SCAN+rVV10's orbitals, without self-consistency. It hasn't been checked against measurements. A search with twice the effort, from another seed, found a lower form, by over 0.02 J/m², in 0 of 40 bare films that keep their phase. The largest gain was 0.00 J/m², or 0% of their mean surface energy. The records give the forms so found, but a film with no such start may have missed as much."}, {"for": ["1 × (OH⁻ added on the polarisation's positive face and H⁺ added on its negative one)"], "about": "Single points, in VASP unless another code is named, on r²SCAN+rVV10 structures that the learned potential PET-MAD searched, at 0 K with static nuclei. One-shot HSE06 is HSE06's energy and levels on r²SCAN+rVV10's orbitals, without self-consistency. It hasn't been checked against measurements. A search with twice the effort, from another seed, found a lower form, by over 0.02 J/m², in 3 of 34 films with an ending or moved ions that keep their phase. The largest gain was 0.09 J/m², or 8% of their mean surface energy. The records give the forms so found, but a film with no such start may have missed as much. With hydrogen on the faces, the levels depend on which of several nearly tied arrangements is lowest. In 33 of our first 94 watered films with several forms, those within 0.1 eV of each other differed by over 0.5 eV in the vacuum's step, and by up to 1.9 eV, or 30% of an ionisation energy."}], "members": [{"member": "nothing", "note": "It has left its phase, as it was cut, and its middle fits the monoclinic (P2₁/c) crystal.", "r²SCAN+rVV10": 0.0, "r²SCAN": 0.0, "PBEsol": 0.0, "LDA": 0.0}, {"member": "1 × (OH⁻ added on the polarisation's positive face and H⁺ added on its negative one)", "note": "Its faces have over 11 μC/cm² of uncancelled charge.", "r²SCAN+rVV10": -0.69, "r²SCAN": -0.7, "PBEsol": -0.71, "LDA": -0.72}], "agreement": {"margin": 0.05, "all methods": {"on_each_member's_sign": {"agree": 1, "disagree": 0, "too_close_to_tell": 1}, "on_each_pair's_order": {"agree": 1, "disagree": 0}}, "r²SCAN against r²SCAN+rVV10": {"on_each_member's_sign": {"agree": 1, "disagree": 0, "too_close_to_tell": 1}, "on_each_pair's_order": {"agree": 1, "disagree": 0}, "mean_difference": -0.005, "mean_absolute_difference_as_percent_of_the_mean_size": 1.4, "mean_absolute_difference_in_changes_between_members_as_percent_of_their_mean_size": 1.4}, "PBEsol against r²SCAN+rVV10": {"on_each_member's_sign": {"agree": 1, "disagree": 0, "too_close_to_tell": 1}, "on_each_pair's_order": {"agree": 1, "disagree": 0}, "mean_difference": -0.01, "mean_absolute_difference_as_percent_of_the_mean_size": 2.9, "mean_absolute_difference_in_changes_between_members_as_percent_of_their_mean_size": 2.9}, "LDA against r²SCAN+rVV10": {"on_each_member's_sign": {"agree": 1, "disagree": 0, "too_close_to_tell": 1}, "on_each_pair's_order": {"agree": 1, "disagree": 0}, "mean_difference": -0.015, "mean_absolute_difference_as_percent_of_the_mean_size": 4.3, "mean_absolute_difference_in_changes_between_members_as_percent_of_their_mean_size": 4.3}}}]}